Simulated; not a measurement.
{"formula": "SnGe3O8", "space_group": "Immm", "property": "core-level shift in X-ray photoemission", "of": {"line": "Sn 3d", "reference": "white tin, in space group 141"}, "method": {"name": "r²SCAN without spin–orbit coupling, with a core electron taken out of one atom in a supercell of 48 atoms, and the valence electrons relaxed (ΔSCF). Our own script subtracts the reference crystal's result", "program": "VASP 6.6.1, with our DFT code and pydefect 0.10.1 for a charged supercell's images", "known_error": "In our tests on 16 lines of oxides with a gap, 11 shifts were 0.4 to 1.5 eV above the measured ones, by 1.1 on average, and the others, which were Ti's and those of the narrow-gap Bi₂O₂Se, were up to 0.8 below them."}, "notes": ["The hole leaves the supercell charged. The screening part includes a correction of +0.65 eV for its periodic images, with the electrons' permittivity of 4.0 to 4.3 that our DFT code gives in r²SCAN.", "Counted from the valence band's top, as the known error's measurements of such crystals are too, a shift tells as much of that top as of the atom's charge. Counted from the Fermi level, as most spectra are, the line would lie higher by up to that top's real distance from the conduction band. The top is r²SCAN's, whose error differs between kinds of state, so a small shift between two crystals with unlike tops may be the functional's.", "A positive shift is a higher binding energy than the reference's. The initial-state part is from the level's depth in the ground state, and the screening part is positive where the hole is screened less well than in the reference. Satellites, vibrations and surfaces are left out.", "The level's depth is from the crystal's own cell, and the screening part from two runs of the supercell with the same settings, with the hole and without. There the hole's atom is a species of its own, and the others may have softer PAW files.", "The reference was calculated at its measured structure.", "The remaining notes are on the crystal's structure and ground state.", "The gap of an oxide of Zn, Cd, In or tetravalent Sn in r²SCAN is often half the real one."], "values": {"binding_energy_from_the_valence_band_top_eV": 484.77, "binding_energy_shift_eV": -0.13, "initial_state_part_eV": -2.04, "screening_part_eV": 1.91, "counted_from": "the valence band's top", "reference_counted_from": "the Fermi level"}, "structure": {"cell": {"a": 5.914, "b": 6.322, "c": 6.424}, "sites": [["Sn", "2a", 0, 0, 0], ["Ge", "2b", 0, 0.5, 0.5], ["Ge", "4f", 0.2527, 0.5, 0], ["O", "4i", 0, 0, 0.3144], ["O", "4j", 0.5, 0, 0.3107], ["O", "8n", 0.2667, 0.1998, 0]], "relaxed_in": "r²SCAN", "starting_structure": "an ordered model of a disordered alloy, made by putting other elements into a structure from the Materials Project or the Crystallography Open Database and relaxing it with the learned potential PET-OMat"}, "ground_state": {"method": "r²SCAN", "program": "our DFT code", "energy_above_hull_meV_per_atom": 42, "magnetic_order": "none"}, "run_times": {"this_property": ["Our DFT code, r²SCAN DFPT permittivity and Born charges with their ground state (12 atoms, 192 k-points, further k-points of its own for the field's response): 22 s on 16 vCPUs (AMD EPYC).", "pydefect, image-charge correction: 1 s on 4 vCPUs (Intel Xeon).", "Its runs, timed or not, include those on its reference."]}}